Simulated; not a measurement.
{"formula": "BaCeCuSe3", "space_group": "Cmcm", "property": "altermagnetism and spin splitting", "method": {"name": "r²SCAN+rVV10", "program": "dft", "known_error": "Its classing of a given order agreed with a second analysis for all 137 antiferromagnets in our tests, so it is as sure as the calculated order and structure."}, "notes": ["These values belong to the calculated collinear order, which may well not be the real one, and another order would have others.", "The remaining notes are on the crystal's structure and ground state.", "r²SCAN leaves the 4f electron of trivalent Ce at the Fermi level, which can make an insulator a metal. A partly filled 4f shell has several states in r²SCAN, and a calculation can end in one that is up to 0.1 eV per atom above the lowest.", "Beside the open 4f shell of trivalent Ce, Eu or Yb, the gap in r²SCAN+rVV10 usually opens at the 4f levels, and was 4 to 8 times too narrow in our tests on five oxides.", "r²SCAN+rVV10 can choose the wrong magnetic order, or give one to a crystal that really has none."], "caution": "Some of these results are doubtful; see the notes after them.", "values": {"is_altermagnet": false, "largest_spin_moment_within_a_sphere_μB": 1.01, "best_other_order_less_best_altermagnet_meV_per_magnetic_atom": -0.9}, "structure": {"cell": {"a": 4.252, "b": 13.88, "c": 11.006}, "sites": [["Ba", "4c", 0, 0.2547, 0.25], ["Ce", "4a", 0, 0, 0], ["Cu", "4c", 0, 0.5335, 0.25], ["Se", "4c", 0, 0.932, 0.25], ["Se", "8f", 0, 0.3615, 0.5706]], "relaxed_in": "r²SCAN+rVV10", "starting_structure": "a calculated one from the Open Quantum Materials Database"}, "ground_state": {"method": "r²SCAN+rVV10", "program": "dft", "energy_above_hull_meV_per_atom": 0, "magnetic_order": "antiferromagnetic", "kind_of_order_is_decided_in_this_method": false}, "notes_on_the_results": {"notes": ["In the calculated order, spins are opposed in all of the Ce–Ce pairs at 4.25 Å and in all at 5.50 Å. The real crystal's pattern can be another.", "It isn't an altermagnet, since a translation takes one spin's atoms to the other's, which makes the two spins' bands the same at every k-point. Of the orders that were searched, the best altermagnet lies within 1 meV per Ce of it, which is too close to rank. That compares the best order of each sort on the structure and k-points of the search's rougher runs, and so leaves out what each gains by relaxing.", "The remaining notes are on the crystal's structure and ground state.", "The magnetic order is undecided, since the states that were compared may fill their orbitals differently.", "An earlier run with moments ended about 16 meV per atom below the ground state that is given, in a state of the electrons that the final runs didn't find again. So the crystal's energy is probably too high by about that, and the differences between its magnetic orders are in doubt."]}}